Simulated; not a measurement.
{"material": "amorphous Hf₀.₅Si₀.₅O₁.₂₂N₀.₅₂ on Si", "family": "amorphous insulators on silicon, germanium and other cubic channels", "design": {"channel": "Si", "host": "Si", "guest": "Hf", "share": 0.5, "nitrogen": 0.3}, "what": "one cell of amorphous Hf₀.₅Si₀.₅O₁.₂₂N₀.₅₂", "formula": "Hf21N22O51Si21", "method": "Quenched from the melt with the learned potential PET-MAD, which also gave the vibrations, and relaxed with its cell in r²SCAN (our DFT code). The gap with vibrations is from one snapshot, so its difference from the gap at rest is noisy. A gap is at Γ. It passes over one filled level for every 20 anions, and up to as many empty ones that are spread over fewer than ten atoms. The optical permittivity is from r²SCAN in VASP.", "check_against_measurements": {"summary": "This method failed its check, against internal photoemission from one group on 12 channels and photoemission from seven groups on silicon. Between channels, a change in the insulator's conduction edge over the channel's valence edge was 0.68 eV off (root mean square), where 0.5 was allowed and predicting no change gives 0.70. A change of insulator was 0.69 eV off for electrons, against 0.64, and 0.87 for holes, against 0.92. Without silica, both were about twice as far off as predicting no change. Against internal photoemission, the conduction edges of insulators other than silica lay 0.5 eV too low on silicon, on average, and 0.5 eV too high on germanium. Barriers for holes were 0.7 eV too high on average, and Al₂O₃'s and HfO₂'s on silicon 0.9 to 2.3 eV too high. Nine of the alloy channels weren't compared, SiGe among them. The channel's gap, which the barrier for electrons subtracts, is unchecked, as are the density, the permittivity and the bonds.", "properties": {}}, "caveats": ["By our own rule, a cell is partly crystallised if its cations' strongest Bragg peak is over half a perfect crystal's. Glassy ones have 0.15 to 0.4 of it, and some lie between.", "The hybrid's gaps of these glasses can miss those of real films by about 2 eV either way. Silica's is 9.9 eV against a measured 8.9 (Afanas'ev and Stesmans, 2000)."], "quench_ps": 13.8, "partly_crystallised": false, "density_g_cm3": 5.886, "optical_permittivity_zz": 3.688, "gap_ev": {"r2scan": 4.14, "hse06": 5.034, "dielectric_dependent_pbe0": 5.97, "dielectric_dependent_pbe0_with_vibrations": 6.046}, "cations": {"Hf": {"anions_around": 5.81, "median_bond_angstrom": 2.121}, "Si": {"anions_around": 4.0, "median_bond_angstrom": 1.669}}, "largest_force_left_ev_angstrom": 0.03, "structure_from_learned_potential": {"lattice_angstrom": [[11.532, 0.0, 0.0], [0.0, 11.532, 0.0], [0.0, 0.0, 11.532]], "sites_fractional": [["Si", 0.4582, 0.339, 0.4161], ["Hf", 0.8783, 0.6838, 0.7949], ["Hf", 0.9782, 0.891, 0.2953], ["Hf", 0.6437, 0.1986, 0.225], ["Si", 0.8571, 0.1175, 0.4069], ["O", 0.265, 0.5784, 0.2964], ["O", 0.8475, 0.5448, 0.4596], ["N", 0.8669, 0.0691, 0.8069], ["Si", 0.7824, 0.3859, 0.0392], ["O", 0.6258, 0.9791, 0.6433], ["O", 0.9932, 0.8482, 0.8466], ["N", 0.3672, 0.8086, 0.5325], ["Hf", 0.0971, 0.1162, 0.1213], ["O", 0.4521, 0.1856, 0.6495], ["O", 0.6702, 0.103, 0.077], ["O", 0.2469, 0.1059, 0.0431], ["O", 0.7974, 0.6318, 0.2063], ["O", 0.4673, 0.7966, 0.1587], ["O", 0.039, 0.268, 0.0705], ["Hf", 0.3363, 0.7514, 0.8542], ["O", 0.0586, 0.3635, 0.8341], ["Si", 0.4977, 0.7727, 0.476], ["Hf", 0.0631, 0.4281, 0.1518], ["Hf", 0.2077, 0.7268, 0.5412], ["O", 0.6972, 0.8816, 0.8727], ["O", 0.9105, 0.8419, 0.4434], ["Si", 0.2891, 0.5212, 0.9726], ["N", 0.6627, 0.4309, 0.9575], ["O", 0.2741, 0.9134, 0.1504], ["Hf", 0.7864, 0.4985, 0.305], ["O", 0.9435, 0.8268, 0.1439], ["Si", 0.9421, 0.8458, 0.5799], ["Si", 0.9099, 0.0763, 0.6618], ["O", 0.1707, 0.1625, 0.5651], ["O", 0.5208, 0.2981, 0.2978], ["N", 0.0589, 0.6069, 0.1916], ["N", 0.2515, 0.561, 0.5843], ["Si", 0.5071, 0.5645, 0.3171], ["N", 0.563, 0.6875, 0.9729], ["Si", 0.2331, 0.9266, 0.2858], ["O", 0.2966, 0.0024, 0.6619], ["Si", 0.0608, 0.5095, 0.8338], ["N", 0.9899, 0.0516, 0.0077], ["Hf", 0.5321, 0.4041, 0.0851], ["Si", 0.5458, 0.1188, 0.01], ["N", 0.0111, 0.966, 0.6356], ["O", 0.55, 0.8888, 0.4154], ["O", 0.5434, 0.0093, 0.2388], ["N", 0.707, 0.6462, 0.7783], ["Si", 0.3127, 0.9817, 0.0317], ["Hf", 0.1337, 0.9537, 0.7682], ["O", 0.6656, 0.8659, 0.0904], ["O", 0.4146, 0.4486, 0.9628], ["N", 0.3258, 0.2916, 0.4514], ["O", 0.1134, 0.0125, 0.2695], ["O", 0.1027, 0.6075, 0.4215], ["Hf", 0.8771, 0.942, 0.9276], ["Si", 0.6756, 0.7826, 0.9738], ["O", 0.3417, 0.382, 0.693], ["O", 0.1219, 0.1319, 0.8018], ["N", 0.1608, 0.8033, 0.3341], ["O", 0.6287, 0.5137, 0.36], ["O", 0.5099, 0.1072, 0.4433], ["N", 0.2143, 0.5372, 0.8353], ["N", 0.4953, 0.5574, 0.1716], ["Si", 0.4698, 0.324, 0.6588], ["O", 0.4758, 0.6877, 0.3687], ["O", 0.9343, 0.394, 0.2993], ["Hf", 0.6364, 0.821, 0.7065], ["Si", 0.1497, 0.6581, 0.2924], ["Hf", 0.3301, 0.126, 0.5225], ["N", 0.3318, 0.6576, 0.0125], ["O", 0.7075, 0.2363, 0.6726], ["N", 0.4606, 0.8367, 0.7631], ["O", 0.5372, 0.3508, 0.5345], ["O", 0.5907, 0.7289, 0.5681], ["O", 0.9989, 0.5991, 0.93], ["Hf", 0.6496, 0.1209, 0.5622], ["Si", 0.0239, 0.3284, 0.3877], ["Hf", 0.5799, 0.5546, 0.8431], ["Si", 0.3576, 0.8735, 0.6637], ["O", 0.8261, 0.2864, 0.9413], ["N", 0.9709, 0.547, 0.7217], ["O", 0.202, 0.4504, 0.0555], ["O", 0.8141, 0.7386, 0.9692], ["O", 0.5544, 0.3831, 0.7581], ["N", 0.7132, 0.3504, 0.166], ["N", 0.3298, 0.0002, 0.3694], ["O", 0.7304, 0.1798, 0.378], ["O", 0.4208, 0.4747, 0.3883], ["O", 0.834, 0.8053, 0.6647], ["N", 0.8244, 0.071, 0.5413], ["Hf", 0.9877, 0.5524, 0.5464], ["Hf", 0.9238, 0.6602, 0.0949], ["Hf", 0.1087, 0.2774, 0.6641], ["Si", 0.4758, 0.9945, 0.3645], ["N", 0.0703, 0.3886, 0.5151], ["O", 0.418, 0.5949, 0.764], ["O", 0.9723, 0.2, 0.4017], ["O", 0.4982, 0.2295, 0.0882], ["N", 0.463, 0.9956, 0.0284], ["N", 0.2291, 0.7985, 0.7147], ["O", 0.9549, 0.2145, 0.672], ["Hf", 0.6796, 0.2742, 0.8306], ["Hf", 0.2406, 0.4582, 0.4277], ["O", 0.2618, 0.9096, 0.92], ["O", 0.896, 0.4639, 0.0745], ["Hf", 0.9802, 0.1938, 0.8922], ["Si", 0.5387, 0.914, 0.1296], ["Si", 0.3057, 0.5207, 0.7149], ["Si", 0.4608, 0.6735, 0.0849], ["O", 0.5681, 0.1591, 0.879], ["O", 0.1377, 0.3502, 0.2992], ["O", 0.8783, 0.0312, 0.2978], ["O", 0.0319, 0.7342, 0.5902]]}, "structure_after_r2scan": {"lattice_angstrom": [[11.39, -0.137, -0.007], [-0.137, 11.66, -0.315], [-0.007, -0.315, 11.614]], "sites_fractional": [["Si", 0.4539, 0.338, 0.4218], ["Hf", 0.8832, 0.6861, 0.7957], ["Hf", 0.9827, 0.8773, 0.3062], ["Hf", 0.6465, 0.2051, 0.2232], ["Si", 0.8698, 0.1149, 0.3926], ["O", 0.2659, 0.5763, 0.2949], ["O", 0.8443, 0.5478, 0.4538], ["N", 0.8691, 0.0668, 0.7971], ["Si", 0.7807, 0.385, 0.0342], ["O", 0.6497, 0.974, 0.6413], ["O", 0.9965, 0.8503, 0.8449], ["N", 0.3727, 0.8074, 0.5331], ["Hf", 0.0608, 0.1121, 0.1449], ["O", 0.4395, 0.196, 0.6533], ["O", 0.6584, 0.1077, 0.0745], ["O", 0.2164, 0.0853, 0.0751], ["O", 0.7902, 0.6276, 0.1957], ["O", 0.4763, 0.8005, 0.162], ["O", 0.0429, 0.2628, 0.0709], ["Hf", 0.3415, 0.7567, 0.855], ["O", 0.0638, 0.3721, 0.8329], ["Si", 0.5016, 0.7732, 0.4707], ["Hf", 0.0649, 0.4278, 0.143], ["Hf", 0.212, 0.7237, 0.5411], ["O", 0.6945, 0.8805, 0.8738], ["O", 0.9036, 0.837, 0.4502], ["Si", 0.2894, 0.5299, 0.9666], ["N", 0.6648, 0.4334, 0.9522], ["O", 0.2764, 0.8959, 0.159], ["Hf", 0.7839, 0.5011, 0.2948], ["O", 0.9545, 0.8174, 0.1527], ["Si", 0.9445, 0.8427, 0.5834], ["Si", 0.9262, 0.0789, 0.6591], ["O", 0.1731, 0.1711, 0.5911], ["O", 0.5288, 0.2778, 0.321], ["N", 0.0538, 0.6036, 0.1943], ["N", 0.2507, 0.5587, 0.582], ["Si", 0.5038, 0.5601, 0.3092], ["N", 0.5675, 0.6894, 0.9731], ["Si", 0.2339, 0.9198, 0.2922], ["O", 0.3015, 0.9995, 0.6623], ["Si", 0.0614, 0.5151, 0.8321], ["N", 0.958, 0.0586, 0.0187], ["Hf", 0.5286, 0.4073, 0.0711], ["Si", 0.5311, 0.1234, 0.0133], ["N", 0.0191, 0.9639, 0.6349], ["O", 0.5533, 0.8855, 0.4082], ["O", 0.5461, 0.0158, 0.2464], ["N", 0.7094, 0.6472, 0.7747], ["Si", 0.2976, 0.975, 0.0487], ["Hf", 0.1373, 0.9486, 0.7739], ["O", 0.6664, 0.8796, 0.0881], ["O", 0.4121, 0.454, 0.9539], ["N", 0.3183, 0.2909, 0.4546], ["O", 0.1145, 0.9989, 0.2779], ["O", 0.1041, 0.6003, 0.4214], ["Hf", 0.8693, 0.9481, 0.9129], ["Si", 0.6788, 0.7881, 0.9757], ["O", 0.3284, 0.3876, 0.6977], ["O", 0.1262, 0.1096, 0.8348], ["N", 0.1636, 0.7969, 0.3437], ["O", 0.6258, 0.5126, 0.3523], ["O", 0.5149, 0.0991, 0.4622], ["N", 0.2151, 0.5506, 0.8326], ["N", 0.4956, 0.5591, 0.1639], ["Si", 0.4587, 0.3317, 0.6618], ["O", 0.4718, 0.6807, 0.3677], ["O", 0.9275, 0.3917, 0.2909], ["Hf", 0.6415, 0.8187, 0.7037], ["Si", 0.1496, 0.6533, 0.2947], ["Hf", 0.3259, 0.1269, 0.53], ["N", 0.3358, 0.6641, 0.0108], ["O", 0.703, 0.2322, 0.6709], ["N", 0.4669, 0.8413, 0.7634], ["O", 0.522, 0.3723, 0.5436], ["O", 0.5971, 0.7326, 0.5591], ["O", 0.9969, 0.6032, 0.9284], ["Hf", 0.6692, 0.1084, 0.558], ["Si", 0.0206, 0.3315, 0.3723], ["Hf", 0.5832, 0.5556, 0.8408], ["Si", 0.3628, 0.8739, 0.6658], ["O", 0.8194, 0.281, 0.9379], ["N", 0.9752, 0.5468, 0.7181], ["O", 0.1987, 0.4587, 0.0433], ["O", 0.8177, 0.746, 0.9699], ["O", 0.5496, 0.3826, 0.7622], ["N", 0.709, 0.3576, 0.1606], ["N", 0.3318, 0.9975, 0.3765], ["O", 0.744, 0.1738, 0.3646], ["O", 0.4173, 0.4621, 0.3689], ["O", 0.8382, 0.8034, 0.6705], ["N", 0.8494, 0.086, 0.5313], ["Hf", 0.9831, 0.5539, 0.5425], ["Hf", 0.9233, 0.6589, 0.0928], ["Hf", 0.1115, 0.3075, 0.656], ["Si", 0.4794, 0.9934, 0.3704], ["N", 0.0585, 0.3863, 0.506], ["O", 0.4239, 0.5976, 0.7601], ["O", 0.9872, 0.1956, 0.3608], ["O", 0.4882, 0.2381, 0.0926], ["N", 0.4503, 0.9998, 0.0398], ["N", 0.2362, 0.7952, 0.7147], ["O", 0.9735, 0.2142, 0.6918], ["Hf", 0.6704, 0.2714, 0.8292], ["Hf", 0.2407, 0.4567, 0.42], ["O", 0.2571, 0.9037, 0.9283], ["O", 0.9003, 0.4602, 0.0668], ["Hf", 0.9867, 0.1914, 0.8953], ["Si", 0.5377, 0.9228, 0.132], ["Si", 0.3048, 0.5284, 0.7124], ["Si", 0.4657, 0.6775, 0.0849], ["O", 0.5536, 0.1631, 0.8841], ["O", 0.1376, 0.3592, 0.291], ["O", 0.8878, 0.0173, 0.2901], ["O", 0.0334, 0.7328, 0.5886]]}, "run_times": ["r²SCAN and HSE06 on the channel's crystal in our DFT code (8 atoms): 26 s on 16 vCPUs (Intel Xeon).", "melt, quench and vibrations of the glass with PET-MAD, 6 runs (115 atoms): 854 to 1,051 s each on 4 vCPUs (Intel Xeon).", "r²SCAN relaxation of the glass in our DFT code, 6 runs (115 atoms): 236 to 653 s each on 16 vCPUs (AMD EPYC, Intel Xeon).", "levels of the glass in our DFT code, once with HSE06 and twice with dielectric-dependent PBE0, 6 runs (115 atoms): 371 to 862 s each on 16 vCPUs (AMD EPYC, Intel Xeon).", "melt and quench of the insulator on the channel with PET-MAD, 10 runs (228 atoms): 1,115 to 1,429 s each on 16 vCPUs (AMD EPYC).", "r²SCAN relaxation of the stack in our DFT code, 10 runs (228 atoms): 126 to 546 s each on 16 vCPUs (AMD EPYC, Intel Xeon)."]}